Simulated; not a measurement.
{"formula": "Rb2WS4", "space_group": "Pnma", "property": "surface energy and band edges", "of": {"face": "(0 0 1)", "termination": "Rb, with 2 S at 0.28 Å beneath it as cut"}, "method": {"name": "r²SCAN+rVV10 on a slab, with HSE06 for the band edges that are marked so", "program": "dft", "known_error": "In our tests on ten faces, ionisation energies were on average 0.4 eV off in HSE06 and 0.8 in r²SCAN, and up to 1.1 and 1.7 too low (MgO), and seven faces' affinities 0.3 and 0.4 eV off on average, and up to 0.9 and 1.2; the surface energy is untested."}, "notes": ["The cut breaks 17.8 Rb–S (3.31 to 3.96 Å) bonds per nm², for the two new faces together.", "The slab is bare and stoichiometric. A learned potential (PET-OMat) chose its cut and starting positions, from which r²SCAN+rVV10 relaxed it, with its middle held. A reconstruction may have been missed.", "The values leave out spin–orbit coupling.", "The remaining notes are on the crystal's structure and ground state.", "The gap in r²SCAN+rVV10 is typically 20 to 30% too narrow, by our tests."], "values": {"surface_energy_J_per_m2": 0.2, "ionisation_energy_eV": 5.19, "electron_affinity_eV": 3.01, "ionisation_energy_hse06_eV": 5.5, "electron_affinity_hse06_eV": 2.74, "gap_at_face_eV": 2.18, "tensile_surface_stress_averaged_over_directions_N_per_m": 0.1, "outer_atoms_move_out_from_slab_middle_A": {"Rb": -0.04}}, "structure": {"cell": {"a": 9.624, "b": 6.993, "c": 12.384}, "sites": [["Rb", "4c", 0.0412, 0.25, 0.1664], ["Rb", "4c", 0.3404, 0.25, 0.8908], ["W", "4c", 0.2517, 0.25, 0.5727], ["S", "4c", 0.213, 0.25, 0.3984], ["S", "4c", 0.4764, 0.25, 0.6075], ["S", "8d", 0.1549, 0.503, 0.6438]], "relaxed_in": "r²SCAN+rVV10", "starting_structure": "a measured one from the Crystallography Open Database", "slab": {"atoms": 56, "thickness_A": 24.8, "surface_cell": {"a": 6.99, "b": 9.62, "gamma": 90.0}}}, "ground_state": {"method": "r²SCAN+rVV10", "program": "dft", "energy_above_hull_meV_per_atom": 0, "magnetic_order": "none"}, "run_times": {"this_property": ["The learned potential PET-OMat, first guess at the structure, which DFT may not use (28 atoms): 10 s on 4 vCPUs (AMD EPYC).", "The learned potential PET-OMat, screening and relaxations of candidate slabs, 3 runs (at most 128 atoms): from 2.5 min (1 face) to 13 min (13 faces) on 16 vCPUs (AMD EPYC), summing to 18 min.", "r²SCAN+rVV10 relaxation in a fixed cell (28 atoms, 6 k-points, cell with vacuum, 5 steps): 57 s on 4 vCPUs (Intel Xeon 6975P-C).", "r²SCAN+rVV10 relaxation in a fixed cell, 9 runs (6 k-points, cell with vacuum): from 32 s (56 atoms, 6 steps) to 85 s (84 atoms, 5 steps) on 16 vCPUs (AMD EPYC), summing to 8.2 min.", "r²SCAN+rVV10 single point, 4 runs (28 atoms): from 21 s (18 k-points) to 26 s (4 k-points, cell with vacuum) on 4 vCPUs (AMD EPYC), summing to 92 s.", "r²SCAN+rVV10 single point, 14 runs: from 8 s (56 atoms, 2 k-points, cell with vacuum) to 50 s (84 atoms, 6 k-points, cell with vacuum) on 16 vCPUs (AMD EPYC), summing to 6.3 min.", "r²SCAN+rVV10 single point with band energies, 5 runs (bands at 14 k-points, cell with vacuum): from 57 s (56 atoms, 9 k-points) to 2.1 min (84 atoms, 6 k-points) on 16 vCPUs (AMD EPYC), summing to 7.4 min.", "r²SCAN+rVV10 single point with band energies, 2 runs (28 atoms, bands at 1 k-point): 19 s (12 k-points) and 24 s (18 k-points) on 4 vCPUs (AMD EPYC).", "HSE06 single point with band energies (28 atoms, 12 k-points, bands at 1 k-point): 19 s on 32 vCPUs (AMD EPYC).", "HSE06 single point, 5 runs (cell with vacuum): from 33 s (28 atoms, 4 k-points) to 81 s (56 atoms, 2 k-points) on 16 vCPUs (AMD EPYC), summing to 5.5 min.", "Together these used 13 vCPU-hours.", "These runs were for 5 cuts of its faces together."]}}